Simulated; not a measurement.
{"formula": "K2YBiTe4", "space_group": "P2/m", "property": "refractive index and optical absorption", "method": {"name": "r²SCAN+rVV10 by independent particles, moved to HSE06's gap, without excitons, local fields, phonons or spin–orbit coupling", "program": "dft", "known_error": "In our tests on 54 crystals with direct gaps over 1.2 eV, it missed the refractive index measured below the gap by 3% on average, while Abbe numbers were about a quarter too high, and absorption near the edge was often only half the measured."}, "notes": ["If p, d or f levels of Bi and Te form a band edge, spin–orbit coupling mixes them, which can shrink the spread between polarisations.", "The onsets share the error of HSE06's gap. In our tests on 56 compounds of Tl, Pb or Bi, HSE06 without spin–orbit coupling missed the measured gap by 0.5 eV on average, and was usually too wide.", "Coordinates of k are in the reciprocal axes of the conventional cell.", "The remaining notes are on the crystal's structure and ground state.", "Without spin–orbit coupling, the gap in r²SCAN+rVV10 of a compound of Pb, Bi or Po can be far wider than the real one, as it is in PbTe and Bi₂Te₃.", "With spin–orbit coupling a gap in r²SCAN+rVV10 is usually too narrow, so it needn't be nearer the real one than the gap without."], "caution": "Some of these results are doubtful; see the notes after them.", "structure": {"cell": {"a": 7.836, "b": 4.496, "c": 8.513, "beta": 107.65}, "sites": [["K", "1a", 0, 0, 0], ["K", "1e", 0.5, 0.5, 0], ["Y", "1f", 0, 0.5, 0.5], ["Bi", "1g", 0.5, 0, 0.5], ["Te", "2m", 0.2335, 0, 0.7118], ["Te", "2n", 0.2576, 0.5, 0.286]], "relaxed_in": "r²SCAN+rVV10", "starting_structure": "a calculated one from the Alexandria database"}, "values": {"refractive_index_at_long_wavelengths": 2.87, "electronic_permittivity": 8.23, "refractive_index_at_589_nm": 3.45, "refractive_index_at_589_nm_by_polarisation": {"nearly perpendicular to the ab plane": 3.0, "at 5° from a": 3.61, "along b": 3.69}, "birefringence_at_long_wavelengths": 0.304, "birefringence_at_589_nm": 0.691, "abbe_number": null, "onset_of_direct_absorption_at_1_per_μm_eV": 2.29, "onset_above_band_gap_eV": 0.08, "onset_of_direct_absorption_at_10_per_μm_eV": 2.62, "direct_absorption_at_589_nm_per_μm": 0, "efficiency_of_an_ideal_solar_cell_0.5_μm_thick_by_direct_absorption_percent": 15.9}, "ground_state": {"method": "r²SCAN+rVV10", "program": "dft", "energy_above_hull_meV_per_atom": 4, "magnetic_order": "none"}, "notes_on_the_results": {"notes": ["Every transition is moved up by 0.26 eV, which makes the least direct gap 2.26 eV, as in HSE06. The band gap in HSE06 is 2.22 eV, and without phonons nothing is absorbed between the two.", "The transition across r²SCAN+rVV10's least direct gap, at the zone-boundary point k = (0.5, 0, 0), is allowed: its Kane energy 2|p|²/m is 4.94 eV, as a mean over polarisations. That is summed over the 2 transitions within about 0.03 eV of the lowest.", "Some polarisation reaches 1 per μm at 2.27 eV, and at 2.59 eV all of them do, a spread of 0.32 eV. The first polarisation lies along b and the last at 4° from c, 90° apart.", "Up to 9 eV, the mean ε₂, smoothed by 0.1 eV, has peaks of 17 at 3.1 eV and 15 at 3.6 eV.", "The mean index rises by 0.8539 from 656 to 486 nm, for an Abbe number of 2.9, which doesn't count, since the crystal absorbs at or near those wavelengths.", "Sunlight (AM1.5G) offers 10.3 mA/cm² above the band gap of 2.22 eV, of which a film 500 nm thick on a mirror, with no reflection at its front, absorbs 9.0. With only the radiative loss of a perfect absorber with that gap, a film's efficiency would be 15.9%.", "Spin–orbit coupling, which is left out, narrows the least direct gap by 0.75 eV, and may move the onsets by as much. The absorption at 589 nm could then be much stronger. A solar cell's efficiency could be far from this one."]}, "run_times": {"this_property": ["HSE06 single point with band energies (8 atoms, 45 k-points, bands at 9 k-points): 21 s on 16 vCPUs (Intel Xeon).", "r²SCAN+rVV10 single point with independent-particle optics (8 atoms, 60 k-points, 30-point k-mesh for the optics, 108 bands, k·p interpolation between the k-points): 85 s on 4 vCPUs (Intel Xeon).", "r²SCAN+rVV10 single point with independent-particle optics (8 atoms, 60 k-points, 1 k-point for the optics, 22 empty bands): 43 s on 4 vCPUs (Intel Xeon).", "Together these used 14 vCPU-minutes."]}}